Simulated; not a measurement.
{"formula": "SrSeO4", "space_group": "Cmce", "property": "relaxed structure and formation energy", "method": {"name": "r²SCAN", "program": "dft", "known_error": "On oxides and halides in our tests, it missed measured formation enthalpies by 0.07 eV per atom and volumes by 1% on average. Its competing phases and elements may have used any of our builds. Put on one zero, their energies agreed within 0.13 meV per atom in nine of ten, but about one magnetic run in fifty ended in another state."}, "notes": ["A learned potential took the relaxation's first steps, and DFT finished it. No distortion of lower symmetry was looked for, except any that an order of spins or orbitals brings, so the crystal may be unstable against one.", "The hull is built from a list of measured and predicted phases of these elements, in the same method. Most of those were relaxed by a learned potential and then loosely by DFT, which in a few left the potential's cell as it was.", "A label such as O1 counts that element's sites, in the structure's order.", "The formation energy is relative to fcc Sr (ferromagnetic in r²SCAN, unlike the real metal; the moments lower that metal by about 8 meV per Sr atom), trigonal Se and O₂ molecules.", "The gap in r²SCAN is typically 20 to 30% too narrow, by our tests."], "caution": "Some of these results are doubtful; see the notes after them.", "structure": {"cell": {"a": 7.519, "b": 14.977, "c": 6.644}, "sites": [["Sr", "8f", 0, 0.1268, 0.1165], ["Se", "8f", 0, 0.1221, 0.6157], ["O", "8f", 0, 0.039, 0.7771], ["O", "8f", 0, 0.2131, 0.7551], ["O", "16g", 0.1729, 0.1203, 0.464]], "relaxed_in": "r²SCAN", "before_relaxation": {"source": "a guess, made by putting other elements into another crystal's structure, and relaxing or resizing it with learned potentials", "space_group": "Cmce", "cell": {"a": 7.511, "b": 14.98, "c": 6.639}, "sites": [["Sr", "8f", 0, 0.1271, 0.117], ["Se", "8f", 0, 0.1217, 0.6163], ["O", "8f", 0, 0.0384, 0.7775], ["O", "8f", 0, 0.2126, 0.7563], ["O", "16g", 0.1729, 0.1203, 0.4641]]}}, "values": {"formation_energy_eV_per_atom": -1.835, "energy_above_hull_meV_per_atom": 21, "cohesive_energy_eV_per_atom": 4.45, "band_gap_eV": 4.61, "gap_is_direct": false, "least_direct_gap_eV": 4.81, "density_g_per_cm3": 4.09, "volume_Å3_per_atom": 15.59, "magnetic_order": "none", "dimensions_of_bonding": 3, "is_polar": false, "nearest_neighbours_Å": {"Se–O": 1.64, "Sr–O": 2.52}, "neighbours": {"Sr": "8 O at 2.52 to 2.73 Å", "Se": "4 O (1 at 1.64 and 3 at 1.65 Å) [SeO₄ tetrahedron, angles 104 to 113°]", "O1": "1 Se at 1.64 Å and 2 Sr at 2.58 and 2.61 Å", "O2": "1 Se at 1.65 Å and 2 Sr at 2.57 and 2.73 Å", "O3": "1 Se at 1.65 Å and 2 Sr at 2.52 and 2.65 Å"}, "lowest_mixture_of_other_formulas": [{"formula": "SrSeO3", "space_group": "P2_1/m", "share_of_atoms": 0.833, "formation_energy_eV_per_atom": -2.052, "structure_is_from": "the Materials Project"}, {"formula": "O2", "space_group": "C2/m", "share_of_atoms": 0.167, "formation_energy_eV_per_atom": -0.028, "structure_is_from": "the Materials Project"}], "energy_above_that_mixture_meV_per_atom": -120}, "measured": ["Measured on SrSeO4 (orthorhombic): density 4.25 g/cm³ (298 K).", "Measured on SrSeO4 (orthorhombic): density 4.23 g/cm³.", "Measured on SrSeO4 (monoclinic, P21/c): formation enthalpy -1.997 eV/atom.", "Measured on SrSeO4 (P21/c): formation enthalpy -1143 kJ/mol (298 K).", "Measured on SrSeO4 (P21/c): volume 14.52 Å³/atom (diffraction)."], "notes_on_the_results": {"notes": ["Through its 8 O, Sr shares edges with 3 Sr and 2 Se, and corners with 2 Sr and 4 Se. Through its 4 O, Se shares edges with 2 Sr, and corners with 4 Sr.", "The crystal lies 21 meV per atom above another structure of this formula, a measured one (COD 9014342) in space group P2_1/c. That structure has a formation energy of −1.856 eV per atom and 14.6 Å³ per atom, and is listed with 24 atoms in its primitive cell. On its own mesh of k-points, that structure's gap is 4.7 eV in r²SCAN.", "The relaxed crystal is itself among the listed phases, one built by analogy with a form of CaSeO₄.", "No moments survive from a start with parallel spins.", "The band gap is indirect, from the zone-boundary point k = (0, 1, 0) to Γ. The least direct gap lies at a point near k = (0, 0.17, 0). Here k is in the reciprocal axes of the conventional cell."]}, "run_times": {"relaxation_and_ground_state": ["The learned potential PET-MAD, first guess at the structure, which DFT may not use (24 atoms): 13 s on 4 vCPUs (AMD EPYC).", "r²SCAN single point (24 atoms, 36 k-points, spin-polarised): 23 s on 4 vCPUs (AMD EPYC).", "r²SCAN single point (24 atoms, 120 k-points): 8 s on 16 vCPUs (AMD EPYC).", "r²SCAN relaxation (24 atoms, 36 k-points, 5 steps): 10 s on 16 vCPUs (AMD EPYC).", "r²SCAN single point with band energies (24 atoms, 36 k-points, bands at 32 k-points): 11 s on 16 vCPUs (AMD EPYC).", "r²SCAN single point with band energies, 2 runs (24 atoms, 36 k-points): 15 s (bands at 7 k-points) and 19 s (bands at 8 k-points) on 4 vCPUs (AMD EPYC).", "Together these used 12 vCPU-minutes."]}}